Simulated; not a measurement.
{"formula": "HfTiS4", "space_group": "C2/m", "property": "refractive index and optical absorption", "method": {"name": "r²SCAN+rVV10 by independent particles, moved to HSE06's gap, without excitons, local fields, phonons or spin–orbit coupling", "program": "dft", "known_error": "In our tests on 54 crystals with direct gaps over 1.2 eV, it missed the refractive index measured below the gap by 3% on average, while Abbe numbers were about a quarter too high, and absorption near the edge was often only half the measured."}, "notes": ["Local fields would lower the index and the absorption most for light polarised perpendicular to its layers. In our tests on four layered semiconductors, that index less the one within the layers was 0.2 to 0.6 too high, so a large birefringence may be half the real one, and a small one many times too small or of the wrong sign.", "The onsets share the error of HSE06's gap. In our tests on 150 semiconductors to which it gave 1 to 4 eV, HSE06 missed the measured gap by 0.3 eV on average, and was up to about 1 eV too narrow in ionic ones."], "caution": "Some of these results are doubtful; see the notes after them.", "structure": {"cell": {"a": 13.117, "b": 3.528, "c": 6.107, "beta": 117.63}, "sites": [["Hf", "2a", 0, 0, 0], ["Ti", "2d", 0, 0.5, 0.5], ["S", "4i", 0.1209, 0, 0.7768], ["S", "4i", 0.3764, 0, 0.6996]], "relaxed_in": "r²SCAN+rVV10", "starting_structure": "a calculated one from the Alexandria database"}, "values": {"refractive_index_at_long_wavelengths": 3.2, "electronic_permittivity": 10.2, "refractive_index_at_589_nm": 3.99, "refractive_index_at_589_nm_by_polarisation": {"perpendicular to the bc plane": 3.41, "along b": 4.09, "along c": 4.4}, "birefringence_at_long_wavelengths": 0.584, "birefringence_at_589_nm": 0.991, "abbe_number": null, "onset_of_direct_absorption_at_1_per_μm_eV": 1.25, "onset_above_band_gap_eV": 0.11, "onset_of_direct_absorption_at_10_per_μm_eV": 1.87, "direct_absorption_at_589_nm_per_μm": 19, "efficiency_of_an_ideal_solar_cell_0.5_μm_thick_by_direct_absorption_percent": 29.1}, "ground_state": {"method": "r²SCAN+rVV10", "program": "dft", "energy_above_hull_meV_per_atom": 18, "magnetic_order": "none"}, "notes_on_the_results": {"notes": ["Every transition is moved up by 0.57 eV, which makes the least direct gap 1.14 eV, as in HSE06. That is also its band gap.", "The transition across r²SCAN+rVV10's least direct gap, at Γ, is weak: its Kane energy 2|p|²/m is 0.30 eV, as a mean over polarisations. That is summed over the 3 transitions within about 0.03 eV of the lowest. The first transition at that point whose mean Kane energy is 1 eV or more lies 0.56 eV higher.", "Some polarisation reaches 1 per μm at 1.20 eV, and at 1.75 eV all of them do, a spread of 0.55 eV. The first polarisation lies along b and the last perpendicular to the bc plane, 90° apart.", "Up to 8 eV, the mean ε₂, smoothed, has peaks of 15 at 2.7 eV, 8.6 at 5.0 eV and 7.0 at 6.3 eV.", "Light of 589 nm lies above the direct gap, so the index there is the real part of a complex one, which we haven't tested and which can change fast with the wavelength. The mean index rises by 0.1429 from 656 to 486 nm, for an Abbe number of 20.9, which doesn't count, since the crystal absorbs at or near those wavelengths.", "Sunlight (AM1.5G) offers 42.9 mA/cm² above the band gap of 1.14 eV, of which a film 500 nm thick on a mirror, with no reflection at its front, absorbs 37.4. With only the radiative loss of a perfect absorber with that gap, a film's efficiency would be 29.1%.", "Spin–orbit coupling, which is left out, narrows the least direct gap by 0.06 eV, and may move the onsets by as much.", "The remaining notes are on the crystal's structure and ground state.", "At its size, the gap in r²SCAN+rVV10 is typically 20 to 40% too narrow, by our tests, and can be under half the real one."]}, "run_times": {"this_property": ["HSE06 single point with band energies (6 atoms, 135 k-points, bands at 9 k-points): 19 s on 16 vCPUs (AMD EPYC).", "r²SCAN+rVV10 single point with independent-particle optics, 2 runs (6 atoms, 240 k-points): 20 s (1 k-point for the optics, 20 empty bands) and 7.1 min (35 empty bands) on 4 vCPUs (AMD EPYC).", "Together these used 35 vCPU-minutes."]}}